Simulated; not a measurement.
{"formula": "K4CaZn3F12", "space_group": "Im-3m", "property": "orbital make-up of the electronic states", "method": {"name": "r²SCAN, with Löwdin's projections of the states", "program": "our DFT code", "known_error": "In our tests on 61 crystals, our DFT code and VASP agreed within 0.05 eV on a centre and 1 point on a share nine times in ten, but another choice of orbitals often changes a share by 10 to 60% of itself, and typically moves a centre by 0.1 eV, or by 0.3 for an early metal's d and 0.7 for a metal's p."}, "notes": ["Our DFT code projects the states on free atoms' orbitals, made orthogonal by Löwdin's method, and our own script averages over energy, so counts and shares are approximate.", "A shell's centre is the mean energy of the middle 80% of its filled states, over all its element's atoms, and its marks are the means around their 10% and 90% points. Its count includes its share of the bonds, so a formally empty shell has one too.", "What a shell has below the lowest energy that is counted, as in the 2s bands of N, O and F, is left out, so its count can be short.", "In our tests against measurement (in arXiv:1505.05245 and arXiv:2007.11150), r²SCAN put the d states of Zn and Cd 1.6 to 3.2 eV too high.", "Energies are from the valence-band top, and states are counted down to −12 eV, or −17 for K 3p and Zn 3d. A shell may have gaps between its marks, so its centre is a mean and needn't be a level. Weight in a distant band can pull a mark far out, and the centre too.", "The shares of the highest filled and the lowest empty state are means over any states that are degenerate with them. Those within 0.3 eV can differ, since a flatter band nearby can outweigh that state.", "The empty d shell of Ca is projected on for the shares, and not for the counts.", "The d shell of Ca is wide enough to take in part of the neighbours' states, so its weight in the filled states can be too high.", "The remaining notes are on the crystal's structure and ground state.", "The gap of a halide in r²SCAN is typically 25 to 35% too narrow, by our tests."], "caution": "Some of these results are doubtful; see the notes after them.", "structure": {"cell": {"a": 8.274}, "sites": [["K", "8c", 0.25, 0.25, 0.25], ["Ca", "2a", 0, 0, 0], ["Zn", "6b", 0, 0.5, 0.5], ["F", "12d", 0.25, 0, 0.5], ["F", "12e", 0.2629, 0, 0]], "relaxed_in": "r²SCAN", "starting_structure": "a calculated one from the Alexandria database"}, "values": {"filled_shells": {"K 3p": {"electrons_per_atom": 6.0, "centre_eV": -11.07, "lower_mark_eV": -11.2, "upper_mark_eV": -11.0}, "Zn 3d": {"electrons_per_atom": 10.0, "centre_eV": -3.16, "lower_mark_eV": -4.7, "upper_mark_eV": -1.1}, "F 2p": {"electrons_per_atom": 5.8, "centre_eV": -2.64, "lower_mark_eV": -4.5, "upper_mark_eV": -1.4}}, "shares_within_0.3_eV_of_the_valence_band_top_percent": {"F 2p": 58, "Zn 3d": 40, "the rest": 1}, "shares_within_0.3_eV_of_the_conduction_band_bottom_percent": {"F 2p": 4, "the rest": 96}, "shares_of_the_highest_filled_state_percent": {"F 2p": 61, "Zn 3d": 39}, "shares_of_the_lowest_empty_state_percent": {"F 2p": 2, "the rest": 97}}, "ground_state": {"method": "r²SCAN", "program": "our DFT code", "energy_above_hull_meV_per_atom": 17, "magnetic_order": "none"}, "notes_on_the_results": {"notes": ["The highest energy at which K 3p holds most of the states is −10.92 eV, and the next band begins 5.35 eV above that.", "The rest of the states lies in shells that aren't named, such as most elements' outer s, or in no orbital, as between the atoms. At the conduction-band bottom it is so large that the named shells are a poor description. Most metals' empty p shells aren't projected on, so their neighbours' counts and shares take in part of that weight."]}, "run_times": {"this_property": ["Our DFT code, r²SCAN single point with density of states, 2 runs (20 atoms, 5×5×5 k-mesh, 10×10×10 k-mesh for the density of states): 25 to 30 s each on 16 vCPUs (Intel Xeon).", "Of these, the runs added for the analysis of the shells (methods run: r²SCAN) used 8.0 vCPU-minutes.", "Of these, the runs added for the analysis of the band edges (methods run: r²SCAN) used 6.7 vCPU-minutes.", "A calculation may also rest on runs that weren't added for it."]}}